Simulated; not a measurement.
{"formula": "Li2CaUF8", "space_group": "I-4", "property": "Bader charges", "method": {"name": "r²SCAN+U (U = 1 eV on uranium), with Bader's analysis of the density", "program": "our DFT code", "known_error": "In our tests on over 100 crystals, our DFT code's and VASP's mean charges of an element differed by 0.01 e in the median, and by about 0.3 e at most, in perchlorates, where our DFT code's match a calculation with all the electrons."}, "notes": ["A Bader charge is not an oxidation state: in a salt it's usually smaller, and in an alloy it also counts how the atoms share the space.", "Our own script averages the atoms' charges, and gives any maximum of the density on a bond between two like atoms of a non-metal or metalloid to those atoms.", "The values leave out spin–orbit coupling.", "The remaining notes are on the crystal's structure and ground state.", "The ground state's moments on uranium are the spins alone, without the orbital moments that spin–orbit coupling brings. The real moments on uranium, and their order, may be quite different, or they may vanish.", "In our tests on UO₂, CeO₂ and CeF₃, the gap in r²SCAN+U was about 1 to 3 eV too narrow (against the measured gaps in Chen and Kaltsoyannis, J. Phys. Chem. C 126, 11426, 2022; Lukens et al., Chemical Science, 2023; and Itoh et al., Journal of Luminescence, 2009).", "With spin–orbit coupling a gap in r²SCAN+U is usually too narrow, so it needn't be nearer the real one than the gap without.", "r²SCAN+U can choose the wrong magnetic order, or give one to a crystal that really has none."], "caution": "The crystal's structure or ground state is in some doubt; see the notes after the results.", "values": {"mean_charges_e": {"Li": 0.92, "Ca": 1.7, "U": 2.91, "F": -0.81}, "mean_basin_volumes_Å3": {"Li": 3.1, "Ca": 11.2, "U": 15.6, "F": 14.6}}, "structure": {"cell": {"a": 5.215, "c": 10.992}, "sites": [["Li", "2a", 0, 0, 0], ["Li", "2c", 0, 0.5, 0.25], ["Ca", "2b", 0, 0, 0.5], ["U", "2d", 0, 0.5, 0.75], ["F", "8g", 0.1591, 0.2744, 0.9156], ["F", "8g", 0.1645, 0.778, 0.3274]], "relaxed_in": "r²SCAN+U (U = 1 eV on uranium)", "starting_structure": "a calculated one, made by putting other elements into a structure from the Materials Project or the Crystallography Open Database and relaxing it with the learned potential PET-OMat"}, "ground_state": {"method": "r²SCAN+U", "program": "our DFT code", "energy_above_hull_meV_per_atom": 4, "magnetic_order": "ferromagnetic", "kind_of_order_is_decided_in_this_method": false}, "notes_on_the_results": {"notes": ["The remaining notes are on the crystal's structure and ground state.", "The magnetic order is undecided, since the lowest states are too close to rank with confidence.", "An order of the f orbitals strains the crystal by up to 0.5% and shifts atoms by up to 0.04 Å, which is averaged out in the structure that is given."]}, "run_times": {"this_property": ["Our DFT code, r²SCAN+U single point with Bader charges (12 atoms, 288 k-points, spin-polarised): 69 s on 16 vCPUs (Intel Xeon)."]}}